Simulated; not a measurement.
{"defect": "a dangling bond on Si, backed by three O", "passivant": "Al in place of the Si", "place": "3.2 Å into the amorphous SiO₂ from interface 2, strained Si₀.₅Ge₀.₅(001) under SiO₂", "stack": "SiO₂ on strained Si₀.₅Ge₀.₅(001)", "series": ["one dangling bond's passivants (at H113, a dangling bond on Si, backed by three O) in a stack of SiO₂ on strained Si₀.₅Ge₀.₅(001), by the passivant", "Al in place of the X (X is the site's own atom), at the dangling bond that H113 leaves in a stack of SiO₂ on Si(001) (model 3), and in stacks of the same bonding, by the channel's share of Ge"], "model": "The clean cell has 208 atoms and is 10.9 × 10.9 Å in the plane. It repeats 18 Å of Si₀.₅Ge₀.₅ and 12 Å of amorphous SiO₂, with no vacuum. In the plane the Si₀.₅Ge₀.₅ has r²SCAN's lattice constant of Si (a = 5.444 Å). The alloy is ordered, but its atoms that bond to the film's anions are all Si, and so are those that bear H. Its band edges are those of a 16-atom cell, which in r²SCAN lay within 0.06 eV (about 10% of the gap) of the mean of six random 64-atom ones. The film is one small, fully bonded network of about 2.2 g/cm³, which stands in for the glass. The channel's atoms with one, two and three bonds to O number 2, 5 and 2 at interface 1, and 2, 5 and 0 at interface 2. The cell has the bonds of a model of SiO₂ on Si(001). That is one of 48 networks that were annealed by switching bonds under a model of springs, with six H atoms on chosen sorts of site. The learned potential PET-MAD relaxed the lowest, and r²SCAN chose among eight for a low energy, a clean gap, a small field in the channel and a usual density. The cell was aged until 47 anneals and pushes with PET-MAD proposed nothing that r²SCAN put 0.01 eV lower. r²SCAN then relaxed its atoms and its period. A real interface has many local structures, and this is only one. The disorder of so small a cell leaves a built-in field of about 0.5 V/nm in the film, in HSE06, which shifts its levels with depth.", "method": "Plane-wave PAW DFT in our DFT code, with waves that fade out about a cutoff of 510 eV and end at 561, the one k-point (¼, ¼, ¼) and 0.01 eV of Gaussian smearing. The meta-GGA r²SCAN and the screened hybrid HSE06 each relaxed all the atoms, at a fixed lattice. The learned potential PET-MAD, which knows no charge, relaxed 22 starts of the bare defect and 14 with the passivant, and proposed their forms. Rough neutral single points, and then the relaxed states' orbitals, suggested which charges could be stable with the Fermi level between about -1.6 and 2.5 eV on HSE06's scale below. No charge past ±4 was tried, nor past ±2 in a cell that differs from the clean one only by an O atom or an added H. r²SCAN relaxed the likeliest forms, and any that were built by rule, with the charge +1, 0 or −1 when bare and 0 with the passivant. HSE06 relaxed the lowest of them, and further starts. Each charge's lowest state was then solved again with a free spin and a search for lower electronic states. A charge counts only if it stays at the defect, and its periodic images are removed by this study's own solution of Komsa and Pasquarello's model for layered dielectrics. The single points are only of the charges that HSE06 holds. So small a cell can't show a shallow level. A layer's band edges are calculated apart, in the same functional on a k-mesh, and lined up by the potential at its inner atoms. They are the bulk material's, and lack a thin layer's confinement, though a monolayer's are those of the lone sheet. A crystal's have r²SCAN's shift from spin–orbit coupling, which nothing else has, and a glass's lie in the tails of its bands. No energy has vibrations or temperature.", "known_errors": "Against 10 measured activation energies of H₂'s reaction with dangling bonds and of the H's loss, with zero-point terms, HSE06 was 0.35 eV off on average (16% of their size). That missed our marks, but beat predicting no change between like cases. The others' mean misses were: HISS 0.36 eV (17%), r²SCAN 0.39 eV (18%). At the Si and Ge of a channel, its barriers counted from H₂ in the gas were on average 0.33 eV too low (21%), and its energies to free an H atom 0.48 eV too high (18%). Some of the measured barriers count from H₂ dissolved in the oxide, which could move that first error by 0.1 eV (6%) either way. Those are all in Si, SiGe, SiC or SiO₂, and no other material's, passivant's or step's energy was checked. r²SCAN's anharmonic X–H stretches were on average 2.6% from 12 measured ones, some of them on free surfaces. That failed our check, as it did no better between like cases than predicting no change. Against 10 measured levels of dangling bonds at Si and SiC under SiO₂, HSE06 was 0.58 eV off on average (28% of the gap). That failed our check, as it did no better between like cases than predicting no change. On Si its +1/0 levels were on average 0.31 eV too low (28%), and its 0/−1 levels 0.13 eV too high (12%). On SiC those of a C adatom over a second-layer C, which may not be the measured centre, were 2.01 eV too high (62%). Against 46 measured levels of main-group defects in bulk crystals, placed in the middle of such stacks' channels, HSE06 gave a value for 43, and was 0.13 eV off on average (7% of the gap). That missed our marks, but beat predicting no change between like cases. Against 24 measured levels of transition metals placed likewise, HSE06 was 0.18 eV off on average (13% of the gap). That passed our check. Against 9 measured levels in insulators, which are less surely assigned, HSE06 gave a value for 7, and was 0.54 eV off on average (8% of the insulator's calculated gap), mostly too low. That missed our marks, but beat predicting no change between like cases. Against 36 measured valence offsets at insulators, HSE06 was 0.73 eV off on average (36% of their size), mostly too low. That missed our marks, but beat predicting no change between like cases. HSE06's isotropic hyperfine couplings were a median of 22% from 9 measured ones. That missed our marks, but beat predicting no change between like cases. This stack's HSE06 barrier for electrons from Si₀.₅Ge₀.₅ into amorphous SiO₂, as a mean over its interfaces, is 0.70 eV (23%) under one laboratory's measurement. A 4×4 k-mesh moved r²SCAN's formation energies of seven defects by up to 0.03 eV (about 1%) in a stack on Si that is 12 Å wide, and a Si vacancy's by 0.18 eV (about 5%) in one of 11 Å. The search for forms had one round unless the method says two, and it can miss a lower one, above all in a glass. After one round, a harder search put some charge over 0.1 eV lower in r²SCAN in 18 of 70 random defects, by 0.55 eV on average (19% of those formation energies) and up to 1.3. After two, a third round did so in 8 of 50 others, by 0.47 eV on average (23% of those formation energies) and up to 1.0. A state with fewer than two unpaired electrons had our DFT code's light search for lower electronic states, and its standard one lowered none of 180 such states. In 139 defects, VASP's r²SCAN levels on the same structures differed by 0.02 eV on average (0.8% of the first layer's HSE06 gap). In 73 cases drawn at random, a wider search from another seed found a passivated form over 0.1 eV lower in r²SCAN for 21, by up to 3.44 eV (74% of its binding energy). In 69 cases, VASP's r²SCAN binding energy on the same structures differed by 0.03 eV on average (0.5%).", "notes": ["Bare: The defect may have further levels in its own layer's wider gap, since a charge whose orbital lies in the bands of Si₀.₅Ge₀.₅ can't be kept on it here.", "Bare: At a level outside the gap of Si₀.₅Ge₀.₅, one of the two charges would in time give its carrier to those bands. It stays at the defect here, since this thin cell's gap is wider or its own atoms hold it.", "With the passivant: No other charge was run, as no form had an orbital at the defect that could take one in that range. This cell can't show a shallow level.", "With the passivant: The defect may have further levels in its own layer's wider gap, since a charge whose orbital lies in the bands of Si₀.₅Ge₀.₅ can't be kept on it here."], "conventions": "Edges, levels and orbitals count from each functional's own valence edge of Si₀.₅Ge₀.₅, where that layer comes nearest to the bare defect. A built-in field makes that edge vary with depth, which moves any energy that changes the charge. A binding energy is what it takes to remove the passivant, and a reaction energy is negative where passivation gives energy off. A solid element has its r²SCAN structure, a dense k-mesh, and no spin unless it's Cr, Mn, Fe, Co or Ni. A hybrid's energy for a metal is a doubtful zero, as the program often warned there of an unstable state, and its search lowered Co and Ni by 0.1 to 0.3 eV an atom. An energy at an edge or at mid-gap has the Fermi level there in Si₀.₅Ge₀.₅, and each defect in its lowest held charge. Atoms keep their numbers in the clean stack, added ones follow those, and z runs across the layers. Each near atom is at its periodic image nearest the defect, so a bond may cross the cell's edge. An IAO charge is an atom's charge in our DFT code's intrinsic atomic orbitals.", "band_edges_eV": {"HSE06": {"Si₀.₅Ge₀.₅": {"valence": 0.0, "conduction": 0.74}, "amorphous SiO₂": {"valence": -4.48, "conduction": 2.99}}, "HISS": {"Si₀.₅Ge₀.₅": {"valence": 0.0, "conduction": 0.98}, "amorphous SiO₂": {"valence": -5.02, "conduction": 3.53}}, "TASK": {"Si₀.₅Ge₀.₅": {"valence": 0.0, "conduction": 0.72}, "amorphous SiO₂": {"valence": -4.24, "conduction": 4.25}}, "r²SCAN": {"Si₀.₅Ge₀.₅": {"valence": 0.0, "conduction": 0.42}, "amorphous SiO₂": {"valence": -3.85, "conduction": 2.51}}, "G₀W₀ from HSE06, in the bulk crystal, on HSE06's scale, with no like correction to the defect's levels": {"known_error": "G₀W₀'s edges aren't shown to be better than the hybrids'. It has no vertex terms or vibrations, its gap of Si is 1.41 eV, or 26% over the 1.12 measured at room temperature, and a start from r²SCAN made seven crystals' gaps 6 to 15% narrower.", "Si₀.₅Ge₀.₅": {"valence": -0.55, "conduction": 0.43}}}, "reaction_energy_at_mid-gap_eV": {"exchanging atoms with fcc Al and Si": {"HSE06": -2.12, "HISS": -2.28, "r²SCAN": -2.09}}, "effect on the gap of Si₀.₅Ge₀.₅": {"bare, it is neutral across the gap; with the passivant, it is neutral across the gap": ["HSE06", "HISS", "r²SCAN"]}, "lowest_held_charges_as_the_Fermi_level_rises_through_that_gap": {"bare": {"HSE06": ["0"], "HISS": ["0"], "TASK": ["0"], "r²SCAN": ["0"]}, "passivated": {"HSE06": ["0"], "HISS": ["0"], "r²SCAN": ["0"]}}, "charge_transition_levels_eV": {"bare": {"+1/0": {"HSE06": -0.44, "HISS": -0.28, "TASK": -0.66, "r²SCAN": -0.76}, "0/−1": {"HSE06": 0.96, "HISS": 1.35, "TASK": 1.12, "r²SCAN": 0.74}}, "passivated": "No deep level was found."}, "agreement_of_the_functionals": {"all_give_the_reaction_with_the_elements_one_sign": true, "all_give_one_effect_on_the_gap": true}, "bare_at_mid-gap_in_HSE06": [{"charge": "0", "net_spin_moment_mu_B": 1, "atoms": [{"atom": "Si112", "bonds_angstrom": {"O195": 1.63, "O199": 1.636, "O151": 1.637}, "bond_angles_degrees": [106.3, 109.7, 111.7], "iao_charge": 1.4, "iao_charge_in_the_clean_stack": 1.59}], "largest_move_of_a_host_atom_angstrom": {"within 5 Å": 1.03, "beyond": 0.07}, "hirshfeld_spins": {"Si112": 0.63}, "hyperfine_couplings_MHz": [{"atom": "Si112", "isotope": "Si-29", "isotropic": -1135.4, "principal_values": [-1249.5, -1078.5, -1078.2]}, {"atom": "O151", "isotope": "O-17", "isotropic": -72.7, "principal_values": [-92.8, -63.1, -62.2]}, {"atom": "O199", "isotope": "O-17", "isotropic": -67.7, "principal_values": [-91.0, -56.7, -55.4]}, {"atom": "O195", "isotope": "O-17", "isotropic": -53.9, "principal_values": [-80.0, -41.4, -40.3]}], "localised_orbitals": [{"eV": -1.24, "spin": "up", "filling": 1.0, "share_on_the_near_atoms": 0.64, "largest_shares": {"Si112": 0.37, "O195": 0.07, "O199": 0.06}}], "included_correction_for_periodic_images_eV": 0.0}], "passivated_in_HSE06": [{"charge": "0", "net_spin_moment_mu_B": 0, "atoms": [{"atom": "Al209", "bonds_angstrom": {"O195": 1.666, "O199": 1.671, "O151": 1.681}, "bond_angles_degrees": [114.8, 120.2, 124.8], "iao_charge": 1.52}], "new_bonds_angstrom": {"O151–Al209": 1.68, "O195–Al209": 1.67, "O199–Al209": 1.67}, "largest_move_of_a_host_atom_angstrom": {"within 5 Å": 0.24, "beyond": 0.14}, "included_correction_for_periodic_images_eV": 0.0, "near_atoms_angstrom": {"Al209": [0.0, 0.0, 0.0], "O195": [-0.58, -0.44, -1.5], "O199": [-0.83, 1.12, 0.93], "O151": [1.49, -0.67, 0.41], "Si130": [2.73, -1.36, -0.33], "Si129": [-1.86, 1.85, 1.91], "Si121": [-1.26, -0.96, -2.83], "O160": [-0.47, -2.23, 2.5], "O164": [2.2, -2.43, -1.43], "O143": [3.57, -0.16, -1.04], "O205": [1.5, -0.65, 3.44], "O185": [-2.95, 0.79, 2.48], "O146": [-2.52, -2.93, 0.88], "O176": [-2.81, -1.27, -2.58], "Si139": [-1.3, -3.45, 1.82], "O147": [-0.61, -2.34, -3.37], "O145": [-1.11, 0.15, -3.99]}}], "run_times": ["r²SCAN relaxation in our DFT code, 9 runs (207 to 208 atoms): 57 to 346 s each on 16 vCPUs (AMD EPYC, Intel Xeon).", "search of the defect's forms with the learned potential PET-MAD, 2 runs (207 atoms): 216 to 403 s each on 16 vCPUs (AMD EPYC).", "r²SCAN single point with a search for lower states in our DFT code, 4 runs (207 to 208 atoms): 107 to 174 s each on 16 vCPUs (AMD EPYC, Intel Xeon).", "r²SCAN rough single points on the proposed forms in our DFT code, 4 runs (207 atoms): 37 to 120 s each on 16 vCPUs (AMD EPYC, Intel Xeon 6975P-C).", "HSE06 relaxation in our DFT code (208 atoms): 292 s on 16 vCPUs (AMD EPYC).", "HSE06 single point with a search for lower states in our DFT code, 4 runs (207 to 208 atoms): 31 to 37 s each on one H200.", "HSE06 relaxation in our DFT code, 3 runs (207 atoms): 14 to 21 s each on one H200.", "HISS single point with a search for lower states in our DFT code, 3 runs (207 atoms): 53 to 61 s each on one H200.", "HISS single point with a search for lower states in our DFT code, 2 runs (207 to 208 atoms): 48 to 64 s each on one H100.", "TASK single point with a search for lower states in our DFT code, 4 runs (207 to 208 atoms): 99 to 246 s each on 16 vCPUs (AMD EPYC, Intel Xeon).", "r²SCAN relaxation in our DFT code, 3 runs (207 atoms): 12 to 13 s each on one H100.", "r²SCAN single point with a search for lower states in our DFT code (207 atoms): 12 s on one H100.", "HSE06 relaxation in our DFT code (207 atoms): 20 s on one H100.", "HSE06 single point with a search for lower states in our DFT code (207 atoms): 35 s on one H100."]}